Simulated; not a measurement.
{"formula": "AlVO4", "space_group": "P-1", "property": "point defect", "of": {"defect": "O vacancy", "site": ["O", "2i", 0.1553, 0.3684, 0.6741]}, "method": {"name": "DD-RSH-CAM supercell at one k-point, with the atoms held where r²SCAN left them after a search in PBEsol, and corrected for its size", "program": "Our DFT code for the hybrid's energies, with VASP 6.6.1 for the search and the defect's orbitals, our DFT code for the band gap and the permittivities, and pydefect 0.10.1 for the correction", "known_error": "Seven anion vacancies' levels were 0.2 eV from measured ones on average. Those checks against measurement, and any on this hybrid's levels in the notes, took its energies from VASP, and weren't repeated with our DFT code's, which are used here."}, "notes": ["The remaining notes are on the crystal's structure and ground state.", "In our tests on thirteen oxides of pentavalent V, the gap in r²SCAN was from 13% narrower than the measured one to 30% wider, and more often wider."], "caution": "Some of these results are doubtful; see the notes after them.", "structure": {"cell": {"a": 6.523, "b": 7.744, "c": 9.12, "alpha": 96.21, "beta": 107.21, "gamma": 101.43}, "sites": [["Al", "2i", 0.0372, 0.1926, 0.4924], ["Al", "2i", 0.2509, 0.8003, 0.0918], ["Al", "2i", 0.4609, 0.383, 0.7101], ["V", "2i", 0.0029, 0.4963, 0.7552], ["V", "2i", 0.196, 0.1002, 0.8438], ["V", "2i", 0.4831, 0.1997, 0.3751], ["O", "2i", 0.0426, 0.2007, 0.9255], ["O", "2i", 0.0492, 0.0233, 0.6427], ["O", "2i", 0.0492, 0.349, 0.3522], ["O", "2i", 0.1553, 0.3684, 0.6741], ["O", "2i", 0.1594, 0.5976, 0.9319], ["O", "2i", 0.2486, 0.6353, 0.2365], ["O", "2i", 0.2529, 0.7972, 0.5326], ["O", "2i", 0.2577, 0.935, 0.9342], ["O", "2i", 0.3546, 0.2267, 0.5239], ["O", "2i", 0.3582, 0.0093, 0.246], ["O", "2i", 0.4562, 0.2427, 0.8612], ["O", "2i", 0.4778, 0.3818, 0.2852]], "relaxed_in": "r²SCAN", "starting_structure": "a calculated one from the Materials Project"}, "values": {"host_band_gap_eV": 6.61, "stable_charges": [2, 1, 0], "further_charges_may_be_stable": true, "transition_levels": [{"charges": "+2/+1", "above_valence_band_eV": 2.4, "below_conduction_band_eV": 4.21}, {"charges": "+1/0", "above_valence_band_eV": null, "below_conduction_band_eV": null}]}, "ground_state": {"method": "r²SCAN", "program": "our DFT code", "energy_above_hull_meV_per_atom": 0, "magnetic_order": "none"}, "notes_on_the_results": {"notes": ["Charges from +2 to −2 were calculated, in a supercell of 108 atoms whose images lie 10.7 Å apart. There, at one mean-value k-point, away from Γ, VASP relaxed 14 defect structures with PBEsol, and then, with r²SCAN, the best at each charge that the defect held. A relaxation stops, often at its first step in the second functional, once it is predicted to gain under 4 meV more in the first or 8 meV in the second, and that gain is counted. One that runs out of steps may have up to 50 meV left. The size correction (after Kumagai and Oba) uses a static permittivity of 7.8 to 9.4 by axis. Of three sites it is on the one that is lowest at a charge of +2, by 0.06 and 0.77 eV in PBEsol. Its other charges were started only there, and on another site its levels may differ. Of the twelve sites that O has, only three were calculated.", "VASP then ran DD-RSH-CAM on three of the defect's structures and on the perfect cell, with the atoms held. Those are the states that were stable in r²SCAN or might become so, and the hybrid hasn't tested any other charge. The valence-band top is the perfect cell's highest level, moved by r²SCAN's step from its k-point to the true top, and the gap of 6.6 eV is DD-RSH-CAM's by our DFT code. DD-RSH-CAM's share of exact exchange falls from 100% at short range to 28% at long range, which is the inverse of the crystal's electronic permittivity, and is half way between at 0.3 Å. Where a band edge is made of d levels whose shell isn't full, DD-RSH-CAM's gap can be far too wide: by 1 to 3 eV in the monoxides from MnO to NiO (Liu et al., 2020, J. Phys.: Condens. Matter 32, 015502). In our tests it is 0.7 eV too wide in TiO₂, whose shell is empty, and in LiCoO₂, whose cobalt has no moment, it is 6.5 eV where HSE06 gives 4.2. Our DFT code then ran each of VASP's DD-RSH-CAM supercells again, with its own PAW files, starting from VASP's spins, and sought no other spin. The hybrid's energies and forces, the potentials for its size corrections and the perfect cell's levels are all our DFT code's. VASP's runs give only the shapes and heights of the defect's orbitals, which decide whether a state counts, and the atoms' shares of the spin.", "As the Fermi level rises through the gap, the defect's charge seems to go from +2 to +1, then 0. (+2/+1) lies 2.40 eV above the valence-band top and 4.21 eV below the conduction-band bottom. No negative state was found to be stable in the gap.", "At a charge of +2, its nearest V (at first 1.78 Å away) moves about 0.05 Å outwards, and its 2 nearest Al (at first 1.89 Å away) move about 0.25 Å outwards. At a charge of +1, with one unpaired electron and 82% of the atoms' spin on one V, its nearest V (at first 1.78 Å away) moves by under 0.05 Å on average, and its 2 nearest Al (at first 1.89 Å away) move about 0.2 Å outwards. At a charge of 0, its nearest V (at first 1.78 Å away) moves about 0.1 Å inwards, and its 2 nearest Al (at first 1.89 Å away) move by under 0.05 Å on average.", "At a charge of +2, DD-RSH-CAM leaves a force of 1.7 eV/Å, net of any in the perfect cell, on an atom, so that state might gain up to some tenths of an eV by relaxing.", "The study in r²SCAN has these doubts, which the hybrid hasn't tested. A separate search, for the crystal's neutral vacancies, which our DFT code relaxed from a learned potential's guesses, found this defect lower, with a formation energy at the valence-band top of 2.21 eV at a charge of 0, though perhaps on another site. So a stable charge or a level may be missing or wrong here.", "At some charges this defect may have a lower structure than the one that is described here, on this site or another. So the values that this is likeliest to change aren't given, and the others are for the structures that were found."]}, "run_times": {"this_property": ["Our DFT code, r²SCAN DFPT permittivity and Born charges with their ground state (36 atoms, 24 k-points, further k-points of its own for the field's response): 23 s on 16 vCPUs (AMD EPYC).", "Our DFT code, RPA@r²SCAN dielectric matrix at one q-point with its ground state (36 atoms, 2 k-points, 1,771 empty bands, 150 eV screening cutoff): 56 s on 16 vCPUs (AMD EPYC).", "Our DFT code, DD-RSH-CAM single point (36 atoms, 12 k-points): 2.7 min on 16 vCPUs (AMD EPYC).", "Our DFT code, DD-RSH-CAM's screened stand-in single point with band energies (36 atoms, 12 k-points, bands at 4 k-points): 4.1 min on 16 vCPUs (AMD EPYC).", "Our DFT code, r²SCAN single point (36 atoms, 24 k-points): 8 s on 16 vCPUs (AMD EPYC).", "Our DFT code, HSE06 single point with band energies (36 atoms, 12 k-points, bands at 4 k-points): 3.2 min on 16 vCPUs (AMD EPYC).", "Our DFT code, r²SCAN single point with band energies (36 atoms, 60 k-points, bands at 4 k-points): 13 s on 16 vCPUs (AMD EPYC).", "Our DFT code, r²SCAN DFPT Γ-point phonons, permittivity and Born charges with their ground state (36 atoms, 24 k-points, further k-points of its own for the field's response): 1.7 min on 16 vCPUs (AMD EPYC).", "pydefect, finite-size charge corrections, 17 runs: 2 to 3 s each on 4 vCPUs (AMD EPYC), summing to 44 s.", "Our DFT code, DD-RSH-CAM single point of a supercell, 4 runs (1 k-point): from 13 min (107 atoms, spin-polarised) to 25 min (107 atoms) on 4 vCPUs (Intel Xeon), summing to 77 min.", "Its runs, timed or not, include those on the perfect crystal, and the semilocal search for the defect's structures."]}}